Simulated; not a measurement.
{"formula": "Nb3VSe8", "space_group": "R-3m", "property": "band gap", "method": {"name": "HSE06, without phonons or spin–orbit coupling", "program": "dft", "known_error": "In our tests HSE06 left no gap in two magnets that are measured to have one of about 1 eV or more."}, "notes": ["The calculation keeps the crystal's symmetry, so it could miss a gap that needs orbitals or charges to order, or atoms to pair.", "The remaining notes are on the crystal's structure and ground state.", "Without a U, r²SCAN+rVV10 can turn an insulating sulfide or selenide with moments into a metal, as r²SCAN did GaV₄S₈ in our tests, though most such metals had no gap in HSE06 either.", "r²SCAN+rVV10 can give a metal moments that are too large, or that the real one lacks, and can choose the wrong order."], "structure": {"cell": {"a": 6.963, "c": 19.229}, "sites": [["Nb", "9d", 0.5, 0, 0.5], ["V", "3b", 0, 0, 0.5], ["Se", "6c", 0, 0, 0.2524], ["Se", "18h", 0.164, 0.836, 0.5837]], "relaxed_in": "r²SCAN+rVV10", "starting_structure": "a calculated one from the Alexandria database"}, "values": {"band_gap_eV": 0.0}, "ground_state": {"method": "r²SCAN+rVV10", "program": "dft", "energy_above_hull_meV_per_atom": 37, "band_gap_eV": 0.0, "magnetic_order": "antiferromagnetic"}, "run_times": {"this_property": ["HSE06 single point with band energies (24 atoms, 36 k-points, bands at 15 k-points, spin-polarised): 6.3 min on 32 vCPUs (AMD EPYC).", "PBEsol+U single point, 5 runs (24 atoms, 8 k-points, spin-polarised): 17 to 48 s each on 4 vCPUs (AMD EPYC), summing to 2.6 min.", "PBEsol+U search for the lowest filling of the orbitals (24 atoms, 8 k-points, spin-polarised, light settings): 6.8 min on 16 vCPUs (AMD EPYC).", "PBEsol+U single point (24 atoms, 8 k-points, spin-polarised): 82 s on 4 vCPUs (AMD EPYC).", "PBEsol+U single point (24 atoms, 8 k-points, spin-polarised): 3.3 min on 16 vCPUs (AMD EPYC).", "PBEsol+U single point, with its SCF unconverged, 2 runs (24 atoms, 8 k-points, spin-polarised): 2.8 to 6.3 min each on 4 vCPUs (AMD EPYC).", "HSE06 single point with band energies (24 atoms, 36 k-points, bands at 15 k-points, spin-polarised): 87 min on 32 vCPUs (AMD EPYC).", "Together these used 53 vCPU-hours."]}}